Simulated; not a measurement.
{"formula": "ZrCo4Au", "space_group": "F-43m", "property": "Mössbauer parameters", "of": {"nucleus": "197Au"}, "method": {"name": "r²SCAN", "program": "dft", "known_error": "In our tests on ten salts, and no alloy, its splittings missed the measured ones by 0.4 mm/s on average, and by as much where they were small."}, "notes": ["The parameters are for atoms at rest. They are calculated with harder PAW data than usual. Velocities are for the γ ray of 77.3 keV.", "The hyperfine field rests on the calculated magnetic order, leaves out its orbital and dipolar parts, which can be as large, and isn't given as a value. It has hardly been tested at this nucleus, and may be several times off.", "The line was fitted to shifts from −1.47 to +2.45 mm/s, so one outside that range may be further off.", "The values leave out spin–orbit coupling.", "The remaining notes are on the crystal's structure and ground state.", "r²SCAN puts the magnetic metals Cr, Fe and Co too low in energy beside many of their compounds, so one that has been made can seem unstable, most of all where that element is among its competing phases.", "r²SCAN can give a metal moments that are too large, or that the real one lacks, and can choose the wrong order."], "structure": {"cell": {"a": 6.857}, "sites": [["Zr", "4a", 0, 0, 0], ["Co", "16e", 0.6258, 0.6258, 0.6258], ["Au", "4c", 0.25, 0.25, 0.25]], "relaxed_in": "r²SCAN", "starting_structure": "a calculated one from the Alexandria database"}, "values": {"sites": {"Au": {"isomer_shift_mm_per_s": null, "quadrupole_splitting_mm_per_s": 0, "contact_hyperfine_field_T": null}}}, "ground_state": {"method": "r²SCAN", "program": "dft", "energy_above_hull_meV_per_atom": 46, "magnetic_order": "ferromagnetic"}, "notes_on_the_results": {"notes": ["At Au the isomer shift comes out as +2.62 mm/s.", "At Au the calculation gives a contact hyperfine field of +83.1 T, counted as positive along the crystal's net spin moment.", "By Löwdin's projections, Au's d orbitals hold 9.60 electrons. These counts move charge from anions to cations, so they compare only between sites with like neighbours, and to about 0.03 electron.", "The isomer shift is against a source in Pt, from the density at the nucleus by a straight line that is fitted to the measured shifts of 12 sites. It misses those by nearly a fifth of their range, so the shift isn't given as a value."]}, "run_times": {"this_property": ["r²SCAN single point with electric field gradients (6 atoms, 17×17×17 k-mesh, spin-polarised, 800 eV cutoff): 76 s on 16 vCPUs (AMD EPYC).", "r²SCAN single point with electric field gradients (6 atoms, 13×13×13 k-mesh, spin-polarised, 800 eV cutoff): 2.3 min on 4 vCPUs (AMD EPYC).", "r²SCAN single point (6 atoms, 10×10×10 k-mesh, spin-polarised): 53 s on 4 vCPUs (AMD EPYC).", "Together these used 33 vCPU-minutes."]}}